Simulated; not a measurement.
{"formula": "C14H16Cl2N2O6", "space_group": "P-1", "property": "refractive index and optical absorption", "method": {"name": "r²SCAN+rVV10 by independent particles, moved to HSE06's gap, without excitons, local fields, phonons or spin–orbit coupling", "program": "dft", "known_error": "In our tests on three crystals of molecules or rare-gas atoms the refractive index was 6 to 9% too high, partly because their relaxed cells are denser than the measured ones."}, "notes": ["Local fields, which are strong in a molecule or a molecular ion, would lower the index most along its bonds, and can halve the birefringence, though they hardly changed a carbonate's.", "The onsets rest on HSE06's gap, which is too narrow in such crystals, and leave out excitons, which lower a real edge and so take back much of that error, or reverse it. In our two tests, that gap lay 0.3 and 0.4 eV above the measured edge of absorption.", "Coordinates of k are in the reciprocal axes of the conventional cell."], "caution": "The crystal's structure or ground state is in some doubt; see the notes after the results.", "values": {"refractive_index_at_long_wavelengths": 1.78, "electronic_permittivity": 3.16, "refractive_index_at_589_nm": 1.86, "refractive_index_at_589_nm_by_polarisation": {"at 22° from b": 1.54, "at 48° from a": 1.79, "at 43° from c": 2.19}, "birefringence_at_long_wavelengths": 0.492, "birefringence_at_589_nm": 0.648, "abbe_number": null, "onset_of_direct_absorption_at_1_per_μm_eV": 2.51, "onset_above_band_gap_eV": 0.03, "onset_of_direct_absorption_at_10_per_μm_eV": 3.07, "direct_absorption_at_589_nm_per_μm": 0, "efficiency_of_an_ideal_solar_cell_0.5_μm_thick_by_direct_absorption_percent": 7.0}, "structure": {"cell": {"a": 4.944, "b": 7.064, "c": 11.762, "alpha": 108.36, "beta": 88.42, "gamma": 108.25}, "sites": [["C", "2i", 0.056, 0.3808, 0.2156], ["C", "2i", 0.0784, 0.9717, 0.3786], ["C", "2i", 0.0986, 0.3136, 0.0088], ["C", "2i", 0.2005, 0.8186, 0.9828], ["C", "2i", 0.2074, 0.1577, 0.5931], ["C", "2i", 0.2208, 0.7942, 0.8488], ["C", "2i", 0.2693, 0.1207, 0.469], ["H", "2i", -0.0295, 0.8192, 0.2053], ["H", "2i", 0.0168, 0.5265, 0.2672], ["H", "2i", 0.1676, 0.3357, 0.2763], ["H", "2i", 0.2366, 0.9409, 0.8327], ["H", "2i", 0.2365, 0.9802, 0.0412], ["H", "2i", 0.3487, 0.7605, 0.0185], ["H", "2i", 0.4076, 0.752, 0.8143], ["H", "2i", 0.4327, 0.5195, 0.13], ["O", "2i", 0.1315, 0.9335, 0.2659], ["O", "2i", 0.2074, 0.3275, 0.9131], ["O", "2i", 0.372, 0.2881, 0.6775], ["N", "2i", 0.231, 0.4147, 0.1177], ["Cl", "2i", 0.4033, 0.7321, 0.5606]], "relaxed_in": "r²SCAN+rVV10", "starting_structure": "a measured one from the Crystallography Open Database"}, "ground_state": {"method": "r²SCAN+rVV10", "program": "dft", "energy_above_hull_meV_per_atom": 245, "magnetic_order": "none"}, "notes_on_the_results": {"notes": ["Every transition is moved up by 0.84 eV, which makes the least direct gap 2.49 eV, as in HSE06. That is also its band gap, to within 0.02 eV.", "The transition across r²SCAN+rVV10's least direct gap, at a point near k = (0.44, 0.17, −0.06), is weak: its Kane energy 2|p|²/m is 0.01 eV, as a mean over polarisations. The first transition at that point whose mean Kane energy is 1 eV or more lies 2.92 eV higher.", "Some polarisation reaches 1 per μm at 2.49 eV, and each has done so by 5.21 eV. But they don't all reach it at once until 5.40 eV.", "Up to 9 eV, the mean ε₂, smoothed by 0.1 eV, has peaks of 1.9 at 3.8 eV, 2.4 at 6.2 eV, 2.0 at 6.6 eV and 0.72 at 7.8 eV.", "The mean index rises by 0.0925 from 656 to 486 nm, for an Abbe number of 9.3, which doesn't count, since the crystal absorbs at or near those wavelengths.", "Sunlight (AM1.5G) offers 6.5 mA/cm² above the band gap of 2.48 eV, of which a film 500 nm thick on a mirror, with no reflection at its front, absorbs 3.5. With only the radiative loss of a perfect absorber with that gap, a film's efficiency would be 7.0%.", "The remaining notes are on the crystal's structure and ground state.", "Its volume ends 7% smaller than in the measured structure from which it began. The calculation leaves out thermal and zero-point expansion.", "In our tests on crystals of molecules, so narrow a gap in r²SCAN+rVV10 was typically 25 to 40% narrower than HSE06's, which may itself be too narrow."]}, "run_times": {"this_property": ["HSE06 single point with band energies (40 atoms, 30 k-points, bands at 7 k-points): 20 s on 16 vCPUs (AMD EPYC).", "r²SCAN+rVV10 single point with independent-particle optics (40 atoms, 48 k-points, 12-point k-mesh for the optics, 159 bands, k·p interpolation between the k-points): 22 s on 16 vCPUs (AMD EPYC).", "r²SCAN+rVV10 single point with independent-particle optics (40 atoms, 48 k-points, 1 k-point for the optics, 52 empty bands): 23 s on 16 vCPUs (Intel Xeon).", "Together these used 17 vCPU-minutes."]}}